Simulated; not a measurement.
{"formula": "YCr2S4", "space_group": "Imma", "property": "electric field gradients and quadrupole couplings", "method": {"name": "r²SCAN", "program": "dft", "known_error": "In our tests on 74 crystals, none a known magnet or with a U, 83 quadrupole couplings lay typically 10% from the measured ones, but small ones can be far off, and in four salts with nearly degenerate d orbitals Fe's Mössbauer splittings were mostly 1.6 to 3 times too large."}, "notes": ["The gradients are for atoms at rest. Vzz is the tensor's principal value of largest size. A coupling is the size of eQVzz/h, for the isotope's tabulated quadrupole moment Q (Stone, IAEA, INDC(NDS)-0833, 2021). A site's number counts its element's sites in the structure's order.", "The remaining notes are on the crystal's structure and ground state.", "r²SCAN can choose the wrong magnetic order, or give one to a crystal that really has none."], "caution": "Some of these results are doubtful; see the notes after them.", "structure": {"cell": {"a": 7.277, "b": 7.771, "c": 10.101}, "sites": [["Y", "4a", 0, 0, 0], ["Cr", "4b", 0, 0, 0.5], ["Cr", "4c", 0.25, 0.25, 0.25], ["S", "8h", 0, 0.0375, 0.2633], ["S", "8i", 0.2416, 0.25, 0.4929]], "relaxed_in": "r²SCAN", "starting_structure": "a calculated one from the Materials Project"}, "values": {"sites": {"Y": {"Vzz_1e21_V_per_m2": -1.82, "asymmetry": 0.3}, "Cr1": {"Vzz_1e21_V_per_m2": 5.79, "asymmetry": 0.03, "isotope": "53Cr", "quadrupole_coupling_size_MHz": 21.0, "highest_NQR_line_MHz": 10.5}, "Cr2": {"Vzz_1e21_V_per_m2": -1.04, "asymmetry": 0.46, "isotope": "53Cr", "quadrupole_coupling_size_MHz": 3.76, "highest_NQR_line_MHz": 1.95}, "S1": {"Vzz_1e21_V_per_m2": -3.29, "asymmetry": 0.51, "isotope": "33S", "quadrupole_coupling_size_MHz": 5.51, "highest_NQR_line_MHz": 2.87}, "S2": {"Vzz_1e21_V_per_m2": -2.42, "asymmetry": 0.86, "Vzz_axis": "at 83° to its shortest bond (to Cr)", "isotope": "33S", "quadrupole_coupling_size_MHz": 4.07, "highest_NQR_line_MHz": 2.27}}}, "ground_state": {"method": "r²SCAN", "program": "dft", "energy_above_hull_meV_per_atom": 54, "magnetic_order": "antiferromagnetic"}, "notes_on_the_results": {"notes": ["By Löwdin's projections, S1's p orbital along the axis of Vzz holds 1.63 electrons, and the two across it 1.57 each on average; S2's p orbital along the axis of Vzz holds 1.64 electrons, and the two across it 1.59 each on average. These counts move charge from anions to cations, so they compare only between sites with like neighbours, and to about 0.03 electron. In our tests an imbalance of under 0.2 electron followed the gradient poorly.", "The gradients are those of the magnetic state, whose order, uneven filling of the orbitals or slight distortion can give a site a gradient or an asymmetry that the structure's symmetry forbids. Where it makes a site's atoms differ, the largest is given. Vzz runs from −3.29 to −2.90 at S1. An NQR line leaves out the hyperfine field of that order, which would split it.", "Where the asymmetry is near 1, Vzz's sign and axis say little.", "The remaining notes are on the crystal's structure and ground state.", "In its magnetic order, a distortion shifts atoms by up to 0.04 Å, which is averaged out in the structure that is given.", "Without a U, the gap in r²SCAN of a compound with moments on an open d shell can be several times too narrow."]}, "run_times": {"this_property": ["r²SCAN single point with electric field gradients (28 atoms, 192 k-points, spin-polarised): 1.9 min on 16 vCPUs (AMD EPYC).", "r²SCAN single point (28 atoms, 192 k-points, spin-polarised): 2.4 min on 16 vCPUs (AMD EPYC).", "Together these used 68 vCPU-minutes."]}}